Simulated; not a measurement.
{"formula": "Hf4PdPt", "space_group": "P4/mmm", "property": "relaxed structure and formation energy", "method": {"name": "r²SCAN", "program": "dft", "known_error": "On alloys and other crystals with few anions or none in our tests, it missed measured formation enthalpies by 0.05 eV per atom and volumes by 1.5% on average. Its competing phases and elements may have used any of our builds. Put on one zero, their energies agreed within 0.13 meV per atom in nine of ten, but about one magnetic run in fifty ended in another state."}, "notes": ["A learned potential took the relaxation's first steps, and DFT finished it. No distortion of lower symmetry was looked for, except any that an order of spins or orbitals brings, so the crystal may be unstable against one.", "The values with spin–orbit coupling rest on a further run, with no atom moved. All the others leave it out.", "The hull is built from a list of measured and predicted phases of these elements, in the same method. Most of those were relaxed by a learned potential and then loosely by DFT, which in a few left the potential's cell as it was.", "In our tests the cohesive energies of 22 transition metals missed by 0.4 eV per atom on average, and a compound carries its elements' errors in proportion.", "The states at the Fermi level are averaged over about 0.1 eV.", "A label such as Hf1 counts that element's sites, in the structure's order.", "The formation energy is relative to hcp Hf, fcc Pd (ferromagnetic in r²SCAN, unlike the real metal; the moments lower that metal by about 10 meV per Pd atom) and fcc Pt.", "Our list of phases has no other structure of this formula, so none was compared."], "values": {"formation_energy_eV_per_atom": -0.658, "energy_above_hull_meV_per_atom": 22, "cohesive_energy_eV_per_atom": 6.53, "band_gap_eV": 0.0, "states_at_fermi_level_per_eV_per_atom": 0.5, "unenhanced_sommerfeld_coefficient_mJ_per_K2_per_mol_of_atoms": 1.19, "density_g_per_cm3": 14.58, "volume_Å3_per_atom": 19.28, "magnetic_order": "none", "formation_energy_with_spin_orbit_eV_per_atom": -0.653, "band_gap_with_spin_orbit_eV": 0.0, "states_at_fermi_level_with_spin_orbit_per_eV_per_atom": 0.51, "dimensions_of_bonding": 3, "is_polar": false, "nearest_neighbours_Å": {"Hf–Pt": 2.86, "Hf–Pd": 2.88}, "neighbours": {"Hf1": "4 Pt at 2.86 Å and 9 Hf (4 at 3.05, 4 at 3.29 and 1 at 3.34 Å)", "Hf2": "4 Pd at 2.88 Å and 9 Hf (4 at 3.05, 4 at 3.29 and 1 at 3.40 Å)", "Pd": "8 Hf at 2.88 Å and 4 Pd at 3.29 Å", "Pt": "8 Hf at 2.86 Å and 4 Pt at 3.29 Å"}, "lowest_mixture_of_other_formulas": [{"formula": "Hf2Pd", "space_group": "I4/mmm", "share_of_atoms": 0.5, "formation_energy_eV_per_atom": -0.514, "structure_is_from": "the Materials Project"}, {"formula": "Hf2Pt", "space_group": "Fd-3m", "share_of_atoms": 0.5, "formation_energy_eV_per_atom": -0.846, "structure_is_by_analogy": true}], "energy_above_that_mixture_meV_per_atom": 22}, "structure": {"cell": {"a": 3.289, "c": 10.694}, "sites": [["Hf", "2g", 0, 0, 0.344], ["Hf", "2h", 0.5, 0.5, 0.1589], ["Pd", "1a", 0, 0, 0], ["Pt", "1d", 0.5, 0.5, 0.5]], "relaxed_in": "r²SCAN", "before_relaxation": {"source": "a calculated one from the Alexandria database", "space_group": "P4/mmm", "cell": {"a": 3.305, "c": 10.713}, "sites": [["Hf", "2g", 0, 0, 0.3436], ["Hf", "2h", 0.5, 0.5, 0.1594], ["Pd", "1a", 0, 0, 0], ["Pt", "1d", 0.5, 0.5, 0.5]]}}, "notes_on_the_results": {"notes": ["The relaxed crystal is itself among the listed phases, one from Alexandria.", "No lower state came from starting with parallel spins."]}, "run_times": {"relaxation_and_ground_state": ["The learned potential PET-MAD, first guess at the structure, which DFT may not use (6 atoms): 13 s on 4 vCPUs (AMD EPYC).", "r²SCAN single point, 5 runs (6 atoms): from 6 s (288 k-points, light settings) to 14 s (726 k-points) on 4 vCPUs (AMD EPYC), summing to 55 s.", "r²SCAN relaxation (6 atoms, 324 k-points, 6 steps): 15 s on 4 vCPUs (AMD EPYC).", "r²SCAN relaxation (6 atoms, 726 k-points, 5 steps): 7 s on 16 vCPUs (AMD EPYC).", "r²SCAN single point with band energies (6 atoms, 392 k-points, bands at 198 k-points): 16 s on 4 vCPUs (AMD EPYC).", "r²SCAN single point with density of states (6 atoms, 243 k-points, 1,944-point k-mesh for the density of states): 12 s on 4 vCPUs (AMD EPYC).", "r²SCAN+SOC single point with density of states (6 atoms, 243 k-points, 1,944-point k-mesh for the density of states): 24 s on 16 vCPUs (AMD EPYC).", "Together these used 16 vCPU-minutes."]}}